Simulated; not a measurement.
{"reaction": "SbH2(NEtMe) → SbH + HNEtMe", "what": "Reductive elimination of H–NEtMe from (ethylmethylamido)dihydridoantimony, in the gas", "ligands": {"NEtMe": "ethylmethylamido"}, "about": "Each species is calculated as one uncharged molecule in vacuum, in its lowest form found, whatever its form in a real solid, liquid or vapour. Molecules are chosen to fill series, and some have never been made.", "series": ["Reductive elimination of H–NEtMe from MH2(NEtMe), in the gas", "Reductive elimination of H–X from SbH2X, in the gas"], "method": {"program": "The DFT code, in Gaussian basis sets, with all electrons and scalar relativity (X2C).", "structures": "Shapes, conformers and spins were searched with the learned potential OrbMol-v2. The lowest few of each spin were then relaxed in PBE0-D3(BJ), which also gave the harmonic vibrations. That used x2c-TZVPPall on C and H, and the energies' basis on other atoms.", "energies": "Single points on those structures, each with a search for lower electronic states, in x2c-TZVPPall (quadruple zeta from K on) with added diffuse functions, and with no counterpoise correction. Open shells are unrestricted, and so is a singlet where that lowers it. Each species has the spin that is lowest in ωB97M-V, which is the main method. ωB97M(2) is a double hybrid.", "CCSD(T)": "On restricted Hartree–Fock orbitals, in x2c-TZVPPall, plus MP2's change on going to x2c-QZVPPall with added diffuse functions. Hf to Hg instead have cc-pwCVTZ-PP and cc-pwCVQZ-PP, with core potentials. The valence is correlated, with any shells just under it, and the rest is frozen. It isn't extrapolated to a complete basis.", "thermal_terms": "An ideal gas at 1 bar, of rigid rotors with PBE0-D3(BJ)'s unscaled harmonic vibrations. The entropy of modes under about 100 cm⁻¹ is damped by Grimme's formula. Only one conformer counts, so entropies and free energies of floppy molecules are rough. All the methods share these terms, and the spin–orbit shift.", "charges_and_bond_orders": "Intrinsic charges and spin populations come from the DFT code's own form of intrinsic atomic orbitals, and bond orders are Wiberg–Mayer indices in similar orbitals.", "spin_orbit_coupling": "Its shift is that of self-consistent two-component PBE0, in a triple-zeta basis with spin–orbit core potentials on heavy atoms. A light degenerate radical has its first-order lowering instead, and a free F, Cl or Br atom has its hydride's shift plus that lowering (an atom's from the DFT code's built-in PBE atom)."}, "check_against_measurements": "This reaction counts as unchecked, as the check had too few cases like it. On 16 measured enthalpies of reductive elimination (of H2, CH4, SiH4 or a halogen, mostly from groups 13 and 14), ωB97M-V is off by a mean of 11 kJ/mol (3.7%), and passes the marks that were set beforehand.", "check_of_the_search": "Of 139 random reactions that were searched again, with 2.5 times the effort and other random starts, 0 of 263 species and 2 of 32 saddles came out over 4 kJ/mol lower. The largest fall in a barrier was 41 kJ/mol (13%). The reaction enthalpies moved by a mean of 0.1 kJ/mol (0.04%). That leaves out 1 whose repeat hadn't ended.", "products_less_reactants": {"enthalpy_at_298_K_kJ_per_mol": {"ωB97M-V": 69.2, "PBE0-D3(BJ)": 71.0, "r²SCAN-D4": 68.3, "ωB97M(2)": 76.3, "CCSD(T)": 70.5}, "agreement": "The 5 values agree on its sign. They span 8 kJ/mol, or 12% of ωB97M-V's.", "its_parts_kJ_per_mol": {"ωB97M-V electronic energy": 65.4, "spin–orbit shift": -4.3, "PBE0-D3(BJ) zero-point energy": 4.4, "heating to 298 K": 3.7}, "PBE0-D3(BJ)_entropy_at_298_K_J_per_mol_K": 147, "ωB97M-V_Gibbs_energy_at_1_bar_kJ_per_mol": {"298 K": 25, "500 K": -5, "700 K": -34}, "D3(BJ)_dispersion's_part_of_PBE0's_value_kJ_per_mol": 13.7}, "barrier": {"path": "One step, in the reactant's spin, in which a hydrogen moves from the centre to the ligand, which leaves. No other mechanism was searched, and one may be faster. No saddle in the product's spin was searched, nor the crossing to it, so the real rate may be higher or lower by powers of ten.", "search": "It's the lowest found in 24 tries with the learned potential OrbMol-v2, refined in PBE0-D3(BJ). Only the potential's own saddle, which lies close by, was followed downhill to both sides.", "check_against_measurements": "This reaction counts as unchecked, as the check had too few cases like it. A check on 9 measured activation energies (of β-hydride elimination from alkyls of B, Al and Ga, and of the decay of SiH4, Si2H6 and GeH4) missed its marks, as only 5 gave a saddle in PBE0. With ωB97M-V added for such saddles, 9 of the same cases give one, and ωB97M-V is off by a mean of 10 kJ/mol (6.3%), and most on Si2H6, whose saddle lies under its products. Its changes between like molecules are 83% off, and too few are clear for a verdict.", "notes": ["The saddle is a singlet, and leads to products of that spin or to their complex. Reaching the triplet product needs a change of spin, and a saddle in that spin may lie lower."], "from_the_separate_reactants_to_the_saddle_without_tunnelling": {"enthalpy_at_298_K_kJ_per_mol": {"ωB97M-V": 168.9, "PBE0-D3(BJ)": 155.9, "r²SCAN-D4": 149.8, "ωB97M(2)": 165.0, "CCSD(T)": 159.3}, "agreement": "The 5 values agree on its sign. They span 19 kJ/mol, or 11% of ωB97M-V's.", "its_parts_kJ_per_mol": {"ωB97M-V electronic energy": 175.2, "spin–orbit shift": -1.0, "PBE0-D3(BJ) zero-point energy": -4.9, "heating to 298 K": -0.4}, "PBE0-D3(BJ)_entropy_at_298_K_J_per_mol_K": -2, "ωB97M-V_Gibbs_energy_at_1_bar_kJ_per_mol": {"298 K": 169, "500 K": 170, "700 K": 170}, "D3(BJ)_dispersion's_part_of_PBE0's_value_kJ_per_mol": -0.3}, "saddle_in_PBE0-D3(BJ)": {"imaginary_wavenumber_cm⁻¹": 1449, "breaking": [{"bond": "Sb–H", "length_Å": 1.801, "order": 0.7}, {"bond": "Sb–N", "length_Å": 2.197, "order": 0.85}], "forming": [{"bond": "N–H", "length_Å": 1.51, "order": 0.26}], "moving_hydrogen's_intrinsic_charge_e": 0.12, "centre's_intrinsic_charge_e": 0.18, "atoms_Å": "Sb 0.000 0.000 0.000; H 0.011 -1.736 0.477; H -1.705 -0.107 -0.114; C 1.998 -1.392 -2.635; C 1.526 -2.209 -1.443; N 0.174 -1.943 -1.010; C -0.878 -2.295 -1.924; H 3.048 -1.597 -2.849; H 1.899 -0.321 -2.437; H 1.422 -1.623 -3.532; H 1.604 -3.280 -1.673; H 2.188 -2.028 -0.587; H -1.840 -2.256 -1.410; H -0.939 -1.624 -2.794; H -0.728 -3.320 -2.286"}}, "rates": {"method": "Transition-state theory for this one path, with no tunnelling or recrossing. It's capped where the step or its reverse would outrun the collisions of hard spheres 5 Å across. No saddle in the product's spin was searched, nor the crossing to it, so the real rate may be higher or lower by powers of ten. It's the forward rate alone, in the high-pressure limit, so a small molecule at a reactor's pressure can be far slower, and a surface far faster. The rates aren't checked against measurements, and an error of 10 kJ/mol changes one 8-fold at 300 °C. The methods share their entropies, whose error can be tenfold too, and isn't in the spread.", "200 °C": {"log10_of_the_rate_per_s": {"ωB97M-V": -5.7, "PBE0-D3(BJ)": -4.3, "r²SCAN-D4": -3.6, "ωB97M(2)": -5.3, "CCSD(T)": -4.7}, "spread_across_methods_in_powers_of_ten": 2.1, "in_ωB97M-V": {"set_by": "the saddle", "ΔH_kJ_per_mol": 168, "log10_of_the_prefactor_of_exp(−ΔH/RT)_per_s": 12.8}}, "300 °C": {"log10_of_the_rate_per_s": {"ωB97M-V": -2.4, "PBE0-D3(BJ)": -1.2, "r²SCAN-D4": -0.7, "ωB97M(2)": -2.0, "CCSD(T)": -1.5}, "spread_across_methods_in_powers_of_ten": 1.7, "in_ωB97M-V": {"set_by": "the saddle", "ΔH_kJ_per_mol": 167, "log10_of_the_prefactor_of_exp(−ΔH/RT)_per_s": 12.9}}, "400 °C": {"log10_of_the_rate_per_s": {"ωB97M-V": -0.1, "PBE0-D3(BJ)": 1.0, "r²SCAN-D4": 1.4, "ωB97M(2)": 0.2, "CCSD(T)": 0.7}, "spread_across_methods_in_powers_of_ten": 1.5, "in_ωB97M-V": {"set_by": "the saddle", "ΔH_kJ_per_mol": 167, "log10_of_the_prefactor_of_exp(−ΔH/RT)_per_s": 12.9}}}, "species": [{"species": "SbH2(NEtMe)", "name": "(ethylmethylamido)dihydridoantimony", "formula": "C3H10NSb", "spin": "singlet", "starts_relaxed": {"by the learned potential": 32, "by DFT, until clearly higher": 3}, "in_PBE0-D3(BJ)": {"bonds_to_the_centre": [{"ligand": "H", "count": 1, "distances_Å": {"Sb–H": 1.713}, "bond_order": 0.96, "relaxed_force_constant_N_per_m": 222, "ligand's_intrinsic_charge_e": -0.11}, {"ligand": "H", "count": 1, "distances_Å": {"Sb–H": 1.729}, "bond_order": 0.93, "relaxed_force_constant_N_per_m": 204, "ligand's_intrinsic_charge_e": -0.14}, {"ligand": "NEtMe", "count": 1, "distances_Å": {"Sb–N": 2.03}, "bond_order": 0.88, "relaxed_force_constant_N_per_m": 253, "ligand's_intrinsic_charge_e": -0.32}], "angles_degrees": {"H–Sb–H": [90], "H–Sb–N": [93, 98]}, "centre's_charge_e": {"intrinsic": 0.57, "Bader": 1.2}, "dipole_moment_D": 0.68, "highest_filled_level_eV": -6.23, "orbital_gap_eV": 5.62, "zero_point_energy_kJ_per_mol": 324.9, "entropy_at_298_K_J_per_mol_K": 373, "strongest_harmonic_infrared_bands_[cm⁻¹,km/mol]": [[1872, 208], [1945, 181], [2971, 71], [3038, 59], [3110, 58]], "atoms_Å": "Sb 0.000 0.000 0.000; H -1.199 0.919 -0.807; H 0.442 1.395 0.921; C 3.576 -0.175 -0.434; C 2.520 -0.616 -1.437; N 1.331 0.212 -1.517; C 1.568 1.545 -2.022; H 3.942 0.831 -0.650; H 4.433 -0.851 -0.453; H 3.175 -0.174 0.584; H 2.967 -0.651 -2.439; H 2.207 -1.639 -1.206; H 2.155 1.487 -2.946; H 2.105 2.205 -1.325; H 0.618 2.025 -2.260"}}, {"species": "SbH", "name": "antimony monohydride", "formula": "HSb", "spin": "triplet", "⟨S²⟩_in_ωB97M-V": 2.005, "spins_tried": ["singlet", "triplet"], "starts_relaxed": {"by the learned potential": 18, "by DFT, until clearly higher": 2}, "in_PBE0-D3(BJ)": {"bonds_to_the_centre": [{"ligand": "H", "count": 1, "distances_Å": {"Sb–H": 1.716}, "bond_order": 0.99, "relaxed_force_constant_N_per_m": 221, "ligand's_intrinsic_charge_e": -0.08}], "centre's_charge_e": {"intrinsic": 0.08, "Bader": 0.33}, "centre's_intrinsic_spin_population": 2.05, "dipole_moment_D": 0.19, "highest_filled_level_eV": -6.46, "orbital_gap_eV": 3.59, "zero_point_energy_kJ_per_mol": 11.6, "entropy_at_298_K_J_per_mol_K": 212, "strongest_harmonic_infrared_bands_[cm⁻¹,km/mol]": [[1936, 176]], "atoms_Å": "Sb 0.000 0.000 0.000; H -1.532 -0.690 0.351"}}, {"species": "HNEtMe", "name": "ethylmethylamine", "formula": "C3H9N", "smiles": "CCNC", "spin": "singlet"}], "run_times": ["search over shapes, conformers and spins, with the learned potential OrbMol-v2, 3 runs (2 to 15 atoms): 10 to 72 s each on 4 vCPUs (AMD EPYC).", "PBE0-D3(BJ) relaxations and vibrations, in the DFT code (15 atoms): 173 s on 8 vCPUs (AMD EPYC).", "single points in four functionals, with PBE0's charges and bond orders, in the DFT code, 2 runs (15 atoms): 92 to 148 s each on 8 vCPUs (AMD EPYC).", "PBE0-D3(BJ) relaxations and vibrations, in the DFT code, 2 runs (2 to 13 atoms): 25 to 30 s each on 4 vCPUs (AMD EPYC).", "single points in four functionals, with PBE0's charges and bond orders, in the DFT code, 2 runs (2 to 13 atoms): 19 to 39 s each on 4 vCPUs (AMD EPYC).", "PBE0 single points without and with spin–orbit coupling, in the DFT code, 4 runs (2 to 15 atoms): 6 to 22 s each on 4 vCPUs (AMD EPYC).", "CCSD(T) in a triple-zeta basis, and MP2 in a quadruple-zeta one, in the DFT code, 2 runs (15 atoms): 97 to 171 s each on 16 vCPUs (AMD EPYC, Intel Xeon).", "CCSD(T) in a triple-zeta basis, and MP2 in a quadruple-zeta one, in the DFT code (2 atoms): 8 s on 4 vCPUs (AMD EPYC).", "CCSD(T) in a triple-zeta basis, and MP2 in a quadruple-zeta one, in the DFT code (13 atoms): 26 s on 8 vCPUs (AMD EPYC).", "search for the saddle point, with the learned potential OrbMol-v2 (15 atoms): 263 s on 4 vCPUs (AMD EPYC).", "PBE0-D3(BJ) saddle search and vibrations, in the DFT code (15 atoms): 91 s on 8 vCPUs (AMD EPYC)."]}